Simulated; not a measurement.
{"formula": "Li2ZnH4", "space_group": "Pnma", "property": "spin–orbit splittings at the band edges", "method": {"name": "r²SCAN with spin–orbit coupling", "program": "dft", "known_error": "In our tests on 11 semiconductors with no atom heavier than tellurium, r²SCAN's split-off energies were typically 5% under the measured ones (in Carrier and Wei, arXiv:cond-mat/0403409), while its gaps are usually too narrow, and its spin splittings have had only one test against measurement (Sakano et al., arXiv:1205.3005)."}, "notes": ["The bands, and so the gap, were made self-consistent with spin–orbit coupling, with no atom moved.", "The crystal has an inversion, which with time reversal keeps every level twofold, so no band's spins are split.", "Coordinates of k are in the reciprocal axes of the conventional cell.", "The remaining notes are on the crystal's structure and ground state.", "The gap in r²SCAN is typically 20 to 30% too narrow, by our tests."], "values": {"r²SCAN_gap_without_the_coupling_eV": 3.81, "r²SCAN_gap_with_the_coupling_eV": 3.8, "valence_top_at": "near k = (0.42, 0.42, 0)", "conduction_bottom_at": "near k = (0, 0, 0.42)", "valence_spin_splitting_meV": 0, "valence_spin_splitting_coefficient_α_eV_Å": 0, "conduction_spin_splitting_meV": 0, "conduction_spin_splitting_coefficient_α_eV_Å": 0}, "structure": {"cell": {"a": 9.915, "b": 5.861, "c": 4.588}, "sites": [["Li", "4a", 0, 0, 0], ["Li", "4c", 0.2171, 0.25, 0.491], ["Zn", "4c", 0.4043, 0.25, 0.9261], ["H", "4c", 0.0554, 0.25, 0.7378], ["H", "4c", 0.4065, 0.25, 0.2756], ["H", "8d", 0.1654, 0.5278, 0.2636]], "relaxed_in": "r²SCAN", "starting_structure": "a guess, made by putting other elements into another crystal's structure, and relaxing or resizing it with learned potentials"}, "ground_state": {"method": "r²SCAN", "program": "dft", "energy_above_hull_meV_per_atom": 0, "magnetic_order": "none"}, "notes_on_the_results": {"notes": ["Without the coupling, neither edge is a threefold level that lies clear of the other bands, so no split-off energy is given."]}, "run_times": {"this_property": ["r²SCAN+SOC single point with band energies (28 atoms, 36 k-points, with a search for the band edges over many further k-points): 8 s on 16 vCPUs (AMD EPYC)."]}}